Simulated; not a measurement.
{"formula": "In2O3", "space_group": "Ia-3", "property": "point defect", "of": {"defect": "Cr on In's site", "site": ["In", "24d", 0.2839, 0, 0.25]}, "method": {"name": "HSE06 supercell at one k-point, with the atoms relaxed from where r²SCAN left them after a search in PBEsol, and corrected for its size", "program": "VASP 6.6.1, with our DFT code for the band gap and the permittivities, and pydefect 0.10.1 for the correction", "known_error": "Twelve levels of V to Ni in five semiconductors, none an oxide or halide, lay 0.2 eV too near the valence band on average and up to 0.75; those tests had no relaxation in the hybrid. This method failed a later check on 3d metals on a host atom's site, though it would have passed without the cases in Ge. It missed 10 of 29 measured levels, and we allowed at most a fifth. With each missed one put at a band edge, it was off by 22% of the gap on average, and a guess of mid-gap by 22%. That leaves out 16 more, which it hadn't settled or hadn't been run for. Of the 14 in hosts other than Ge it missed 1, and was off by 9%, against that guess's 22%."}, "notes": ["Only the nearest neighbours are listed, so longer bonds may be left out. An element's sites are numbered in the order in which the structure lists them.", "The remaining notes are on the crystal's structure and ground state.", "The gap of an oxide of Zn, Cd, In or tetravalent Sn in r²SCAN is often half the real one."], "caution": "Some of these results are doubtful; see the notes after them.", "values": {"stable_charges": null, "transition_levels": null}, "structure": {"cell": {"a": 10.158}, "sites": [["In", "8a", 0, 0, 0], ["In", "24d", 0.2839, 0, 0.25], ["O", "48e", 0.0954, 0.1402, 0.6321]], "relaxed_in": "r²SCAN", "starting_structure": "a measured one from the Crystallography Open Database"}, "ground_state": {"method": "r²SCAN", "program": "our DFT code", "energy_above_hull_meV_per_atom": 0, "magnetic_order": "none"}, "notes_on_the_results": {"notes": ["Charges from +3 to −1 were calculated, in a supercell of 80 atoms whose images lie 10.2 Å apart. There, at one mean-value k-point, away from Γ, VASP relaxed 60 defect structures with PBEsol, and then, with r²SCAN, the best at each charge that the defect held. A relaxation stops, often at its first step in the second functional, once it is predicted to gain under 4 meV more in the first or 8 meV in the second, and that gain is counted. One that runs out of steps may have up to 50 meV left. The size correction (after Kumagai and Oba) uses a static permittivity of 10.5. Each of two sites of In had its own search through the charges. The numbers here are for the site In2, on which the defect costs least in PBEsol at a charge of +3.", "The defect's levels aren't settled, since at a charge of −1 a run didn't finish or didn't settle. The study goes on without counting those runs of the defect, so none of the numbers below is settled. That leaves no calculated state at a charge of −1, though one there may be stable. It may lie far lower, so any formation energy below may be far too high, and any charge beyond those that were calculated is a guess.", "VASP then relaxed the perfect cell and four of the defect's structures in HSE06, on the same lattice. The perfect cell's atoms hardly moved. The valence-band top is the perfect cell's highest level, moved by r²SCAN's step from its k-point to the true top, and the gap of 2.6 eV is HSE06's by our DFT code.", "As the Fermi level rises through the gap, the defect's charge goes from +3 to +2, then +1, then 0. (+3/+2) lies 0.05 eV above the valence-band top and 2.54 eV below the conduction-band bottom. (+2/+1) lies 0.54 eV above the valence-band top and 2.05 eV below the conduction-band bottom. (+1/0) lies 1.49 eV above the valence-band top and 1.10 eV below the conduction-band bottom.", "Counting from the valence-band top, the study from r²SCAN's energies, in the same gap, has (+3/+2) at 0.48 eV; (+2/+1) at 1.03 eV; (+1/0) at 1.94 eV.", "At a charge of +3, it has 6 O at 1.68 to 2.41 Å, where In had 6 O at 2.14 to 2.22 Å, and lies 0.3 Å off the site. At a charge of +2, with one unpaired electron and 81% of the atoms' spin on one Cr, it has 6 O at 1.74 to 2.19 Å, where In had 6 O at 2.14 to 2.22 Å. At a charge of +1, with two unpaired electrons and 90% of the atoms' spin on one Cr, it has 6 O at 1.90 to 2.10 Å, where In had 6 O at 2.14 to 2.22 Å. At a charge of 0, with three unpaired electrons and 95% of the atoms' spin on one Cr, it has 6 O at 2.02 to 2.08 Å, where In had 6 O at 2.14 to 2.22 Å.", "The defect's own relaxation in HSE06 gained 0.21 eV at +3, 0.05 eV at +2, 0.01 eV at +1 and 0.01 eV at 0.", "At a charge of 0 the defect can capture a hole from the valence-band top, which frees 1.49 eV. Its luminescence isn't settled, since its levels aren't, so these numbers are only for information. The atoms then move, by 1.8 amu^½ Å in mass-weighted distance, and give 0.96 eV to phonons, so the emission peaks at 0.53 eV. Of that relaxation, 0.27 eV is the correction for the cell's size, mostly for the ions' polarisation beyond it. The motion and its forces are only those within the cell. By the forces that set off that motion, the phonons' mean energy is 61 meV, and so the Huang–Rhys factor is 16. That makes the band 0.57 eV wide at half its height in the cold, and 0.63 eV at 300 K. The two states' parabolas cross 0.07 eV up, which is the classical barrier to capture without light. Any error in HSE06's gap passes into these energies.", "At a charge of −1 at least one starting structure didn't settle, or rearranged the whole cell, and is left out. Where Cr has a partly filled d or f shell, its levels are less sure, since its starting structures and spins come from semilocal functionals, and a hybrid too can misplace such a shell. That near the valence-band top, and at so high a charge, (+3/+2) may not lie in the gap at all, given the error of the correction for the cell's size.", "The levels on the other site are only for information, and are from r²SCAN's energies, counted from HSE06's valence-band top. On In1 it costs 0.17 eV more in mid-gap, and has (+3/+2) at 0.17 eV; (+2/+1) at 0.74 eV; (+1/0) at 1.43 eV, though that isn't settled. On In1 the levels aren't settled, since at a charge of −1 a run didn't finish or didn't settle. So a lower state on another site may have been missed.", "No functional gave this defect settled charges or levels, so there are none to compare.", "Across a series of dopants on In's site in this crystal, r²SCAN and HSE06 mostly agree on the trend of the levels that both give as values. Among 13 dopants, 40 pairs of those levels have the same charges and lie at least 5% of the gap apart in some functional, and both put 38 of these pairs in the same order. That leaves out any level that one of them doesn't settle, on which they may agree less. On whether a dopant can turn positive, negative, both or neither anywhere in the gap, they agree for 12 of the 14 whose stable charges both give. DD-RSH-CAM has too few of those levels to be compared."]}, "run_times": {"this_property": ["Our DFT code, r²SCAN single point (40 atoms, 3×3×3 k-mesh): 7 s on 4 vCPUs (AMD EPYC).", "Our DFT code, HSE06 single point with band energies (40 atoms, 3×3×3 k-mesh, bands at 4 k-points): 1.7 min on 32 vCPUs (AMD EPYC).", "Our DFT code, r²SCAN single point with band energies (40 atoms, 32 k-points, bands at 4 k-points): 18 s on 4 vCPUs (AMD EPYC).", "Our DFT code, r²SCAN DFPT Γ-point phonons, permittivity and Born charges with their ground state (40 atoms, 3×3×3 k-mesh, further k-points of its own for the field's response): 2.6 min on 16 vCPUs (AMD EPYC).", "pydefect, finite-size charge corrections, 63 runs: 2 to 4 s each on 4 vCPUs (AMD EPYC), summing to 2.9 min.", "Its runs, timed or not, include those on the perfect crystal, and the semilocal search for the defect's structures."]}}